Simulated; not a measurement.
{"formula": "Mn5Si3", "space_group": "P6_3/mcm", "property": "relaxed structure and ground state", "method": {"name": "vdW-DF-cx", "program": "VASP 6.6.1", "in_general": "The crystal is relaxed with density functional theory in VASP, a plane-wave PAW code, using vdW-DF-cx, a nonlocal van der Waals functional, with spin. DFT starts from a learned potential's guess (PET-MAD or PET-OMat) where that lies near the starting structure, and from the starting structure too where the guess goes far. A few collinear magnetic orders are tried wherever a moment survives, and the relaxation keeps the starting symmetry unless such an order lowers it. All this is at 0 K, for perfectly ordered crystals, without zero-point energy, spin–orbit coupling or a Hubbard U. VASP gives the energies, forces and stresses, and our own optimiser moves the atoms and the cell, with the stress corrected for the finite cutoff.", "caveats": ["This functional's exchange is a GGA's, which makes a magnetic insulator's gap far too narrow, or closes it. In our test rev-vdW-DF2 gave NiCl₂ 1.0 eV, where HSE06 gave 4.2."]}, "notes": ["This functional's exchange is a GGA's, which makes a magnetic insulator's gap far too narrow, or closes it. In our test rev-vdW-DF2 gave NiCl₂ 1.0 eV, where HSE06 gave 4.2."], "values": {"volume_Å3_per_atom": 11.2, "density_g_per_cm3": 6.66, "formation_energy_eV_per_atom": -0.379, "band_gap_eV": 0.0, "magnetic_order": "ferrimagnetic", "net_spin_moment_μB_per_formula_unit": 1.23, "largest_atomic_spin_moment_μB": 2.29}, "structure": {"cell": {"a": 6.717, "c": 4.584}, "sites": [["Mn", "4d", "1/3", "2/3", 0], ["Mn", "6g", 0.2339, 0, 0.25], ["Si", "6g", 0.6037, 0, 0.25]], "relaxed_in": "vdW-DF-cx", "starting_structure": "a measured one from the Crystallography Open Database", "before_relaxation": {"space_group": "P6_3/mcm", "cell": {"a": 6.91, "c": 4.814}, "sites": [["Mn", "4d", "1/3", "2/3", 0], ["Mn", "6g", 0.2358, 0, 0.25], ["Si", "6g", 0.5992, 0, 0.25]]}}, "measured": ["Measured at an unlisted temperature: a = 6.910 Å and c = 4.814 Å (Acta Chemica Scandinavica, 1960; COD 9016260). The relaxed volume is 10.0% smaller. In the measured cell, the relaxed fractional coordinates put every atom within 0.04 Å of its measured place."], "notes_on_the_results": {"notes": ["Relaxed Mn₅Si₃: space group P6_3/mcm, 16 atoms in the primitive cell, 11.20 Å³ per atom, 6.66 g/cm³", "Neighbours: Mn1 has 8 Mn (2 at 2.29 and 6 at 2.88 Å) and 6 Si at 2.36 Å. Mn2 has 5 Si (2 at 2.32, 1 at 2.48 and 2 at 2.54 Å) and 10 Mn (2 at 2.72, 4 at 2.78 and 4 at 2.88 Å). Si has 9 Mn at 2.32 to 2.54 Å and 2 Si at 2.68 Å.", "Formation energy: −0.379 eV per atom, from antiferromagnetic fcc Mn (space group Fm-3m, not its usual form) and Si (space group Fd-3m).", "Magnetism: ferrimagnetic, with a net moment of 1.23 μB per formula unit (μ₀M = 0.160 T). Spins are opposed in 2/3 of the Mn2–Mn2 pairs at 2.72 Å and in 2/3 at 2.78 Å. The moments within atomic spheres, whose radii are about 0.4 of each atom's shortest bond and so grow with it, are Mn1 0.20; Mn2 2.29 and −0.74 μB.", "This is the lowest state found from 19 collinear starts. On the structure relaxed from parallel spins, rougher runs with fewer k-points give the states these energies in meV per magnetic atom, by the share of Mn2–Mn2 pairs that are opposed: this order (2/3 at 2.73 Å, 2/3 at 2.76 Å, none at 3.89 Å and none at 4.19 Å), −13.8; 2/3 at 2.73 Å, half at 2.76 Å, half at 3.89 Å and half at 4.19 Å (0.7 to 1.0 μB on Mn), −4.0; none at 2.73 Å, all at 2.76 Å, all at 3.89 Å and all at 4.19 Å (0.6 μB on Mn), −1.3; no moments, 0. With each relaxed and with the full k-points, the best other state whose large spins aren't parallel lies 20 meV per magnetic atom higher. The list leaves out further states, from +0.6 up. The atoms that count as magnetic here are 3/5 of the Mn.", "This order strains the crystal by up to 0.6% and shifts atoms by up to 0.07 Å, which is averaged out in the structure above.", "Band gap (vdW-DF-cx): none, so it is a metal. The density of states at the Fermi level, averaged over about 0.1 eV, is 1.03 per eV per atom. Its spin polarisation is 4%, in favour of the minority spin."]}, "run_times": {"this_calculation": ["VASP, vdW-DF-cx single point, 25 runs: from 50 s (16 atoms, 200 k-points, light settings) to 37 min (32 atoms, 144 k-points, spin-polarised, light settings) on 32 vCPUs, summing to 3.2 h.", "The learned potential PET-OMat, finite-difference Hessian to precondition DFT's relaxation, 6 runs (16 atoms): 9 to 16 s each on 4 vCPUs, summing to 77 s.", "VASP, vdW-DF-cx relaxation, 6 runs (16 atoms): from 4.5 min (324 k-points, 3 steps) to 47 min (175 k-points, spin-polarised, 11 steps) on 32 vCPUs, summing to 3.4 h.", "VASP, vdW-DF-cx single point with band energies (16 atoms, 240 k-points, bands at 137 k-points, spin-polarised): 9.4 min on 32 vCPUs (AMD EPYC).", "Together these used 214 vCPU-hours."]}}